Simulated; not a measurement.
{"formula": "K2Fe(AsO4)2", "space_group": "P-3", "property": "altermagnetism and spin splitting", "method": {"name": "r²SCAN+U (U = 2.5 eV on Fe)", "program": "dft", "known_error": "Its classing of a given order agreed with a second analysis for all 137 antiferromagnets in our tests, so it is as sure as the calculated order and structure."}, "notes": ["These values belong to the calculated collinear order, which may well not be the real one, and another order would have others.", "The remaining notes are on the crystal's structure and ground state.", "In our tests on oxides, the gap in r²SCAN with a U missed measured ones by 0.5 eV on average, and was about as often too wide as too narrow.", "r²SCAN+U can choose the wrong magnetic order, or give one to a crystal that really has none."], "caution": "The crystal's structure or ground state is in some doubt; see the notes after the results.", "structure": {"cell": {"a": 5.046, "c": 9.201}, "sites": [["K", "2d", "1/3", "2/3", 0.3562], ["Fe", "1a", 0, 0, 0], ["As", "2d", "1/3", "2/3", 0.8245], ["O", "2d", "1/3", "2/3", 0.6431], ["O", "6g", 0.0294, 0.3264, 0.8767]], "relaxed_in": "r²SCAN+U (U = 2.5 eV on Fe)", "starting_structure": "a calculated one, made by putting other elements into a structure from the Materials Project or the Crystallography Open Database and relaxing it with the learned potential PET-OMat"}, "values": {"is_altermagnet": false, "largest_spin_moment_within_a_sphere_μB": 3.51}, "ground_state": {"method": "r²SCAN+U", "program": "dft", "energy_above_hull_meV_per_atom": 83, "magnetic_order": "antiferromagnetic"}, "notes_on_the_results": {"notes": ["In the calculated order, spins are opposed in 2/3 of the Fe–Fe pairs at 5.05 Å. The real crystal's pattern can be another.", "It isn't an altermagnet, since a translation takes one spin's atoms to the other's, which makes the two spins' bands the same at every k-point. None of the orders that were searched is one.", "The remaining notes are on the crystal's structure and ground state.", "A distortion to a lower symmetry strains the crystal by up to 2.5% and shifts atoms by up to 0.09 Å, which is averaged out in the structure that is given."]}}